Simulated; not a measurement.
{"formula": "Fe2OF3", "space_group": "Cmcm", "property": "electric field gradients and quadrupole couplings", "method": {"name": "r²SCAN+U (U = 2.5 eV on Fe)", "program": "dft", "known_error": "In our tests on 74 crystals, none a known magnet or with a U, 83 quadrupole couplings lay typically 10% from the measured ones, but small ones can be far off, and in four salts with nearly degenerate d orbitals Fe's Mössbauer splittings were mostly 1.6 to 3 times too large."}, "notes": ["The gradients are for atoms at rest. Vzz is the tensor's principal value of largest size. A coupling is the size of eQVzz/h, for the isotope's tabulated quadrupole moment Q (Stone, IAEA, INDC(NDS)-0833, 2021). A site's number counts its element's sites in the structure's order.", "The gradients are those of the magnetic state, whose order, uneven filling of the orbitals or slight distortion can give a site a gradient or an asymmetry that the structure's symmetry forbids. Where it makes a site's atoms differ, the largest is given. An NQR line leaves out the hyperfine field of that order, which would split it.", "The remaining notes are on the crystal's structure and ground state.", "In our tests on five chlorides and bromides, the gap in r²SCAN with a U was up to 1.5 eV too narrow. We have tested no fluoride, whose gap may be several eV too narrow.", "r²SCAN+U can choose the wrong magnetic order, or give one to a crystal that really has none."], "caution": "Some of these results are doubtful; see the notes after them.", "structure": {"cell": {"a": 6.867, "b": 6.581, "c": 6.146}, "sites": [["Fe", "4a", 0, 0, 0], ["Fe", "4c", 0, 0.4639, 0.25], ["O", "4c", 0, 0.174, 0.25], ["F", "4c", 0, 0.7845, 0.25], ["F", "8e", 0.2913, 0, 0]], "relaxed_in": "r²SCAN+U (U = 2.5 eV on Fe)", "starting_structure": "a calculated one from the Materials Project"}, "values": {"sites": {"Fe1": {"Vzz_1e21_V_per_m2": -14.8, "asymmetry": 0.54}, "Fe2": {"Vzz_1e21_V_per_m2": 14.8, "asymmetry": 0.01}, "O": {"Vzz_1e21_V_per_m2": -4.82, "asymmetry": 0.1, "Vzz_axis": "along a", "isotope": "17O", "quadrupole_coupling_size_MHz": 2.98, "highest_NQR_line_MHz": 0.893}, "F1": {"Vzz_1e21_V_per_m2": -7.61, "asymmetry": 0.26}, "F2": {"Vzz_1e21_V_per_m2": 7.26, "asymmetry": 0.94}}}, "ground_state": {"method": "r²SCAN+U", "program": "dft", "energy_above_hull_meV_per_atom": 46, "magnetic_order": "ferrimagnetic"}, "notes_on_the_results": {"notes": ["By Löwdin's projections, O's p orbital along the axis of Vzz holds 1.81 electrons, and the two across it 1.71 each on average. These counts move charge from anions to cations, so they compare only between sites with like neighbours, and to about 0.03 electron. In our tests an imbalance of under 0.2 electron followed the gradient poorly.", "Where the asymmetry is near 1, Vzz's sign and axis say little.", "The remaining notes are on the crystal's structure and ground state.", "Another structure of this formula, one from the Materials Project in space group Amm2, lies 17 meV per atom below the crystal.", "The electrons with a U may settle in several states, and this is the lowest that a search found in this cell."]}, "run_times": {"this_property": ["r²SCAN+U single point with electric field gradients (12 atoms, 256 k-points, spin-polarised): 61 s on 4 vCPUs (Intel Xeon).", "r²SCAN+U single point (12 atoms, 256 k-points, spin-polarised): 2.0 min on 4 vCPUs (Intel Xeon).", "Together these used 12 vCPU-minutes."]}}